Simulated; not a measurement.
{"formula": "Fe2MnAl", "space_group": "Immm", "property": "electric field gradients and quadrupole couplings", "method": {"name": "r²SCAN", "program": "dft", "known_error": "In our tests on 74 crystals, none a known magnet or with a U, 83 quadrupole couplings lay typically 10% from the measured ones, but small ones can be far off, and in four salts with nearly degenerate d orbitals Fe's Mössbauer splittings were mostly 1.6 to 3 times too large."}, "notes": ["The gradients are for atoms at rest. Vzz is the tensor's principal value of largest size. A coupling is the size of eQVzz/h, for the isotope's tabulated quadrupole moment Q (Stone, IAEA, INDC(NDS)-0833, 2021).", "The remaining notes are on the crystal's structure and ground state.", "r²SCAN puts the magnetic metals Cr, Fe and Co too low in energy beside many of their compounds, so one that has been made can seem unstable, most of all where that element is among its competing phases.", "r²SCAN can give a metal moments that are too large, or that the real one lacks, and can choose the wrong order."], "caution": "Some of these results are doubtful; see the notes after them.", "structure": {"cell": {"a": 3.276, "b": 3.941, "c": 7.814}, "sites": [["Fe", "4i", 0, 0, 0.2459], ["Mn", "2b", 0, 0.5, 0.5], ["Al", "2d", 0.5, 0, 0.5]], "relaxed_in": "r²SCAN", "starting_structure": "a calculated one from the Alexandria database"}, "values": {"sites": {"Fe": {"Vzz_1e21_V_per_m2": -3.18, "asymmetry": 0.7}, "Mn": {"Vzz_1e21_V_per_m2": -2.62, "asymmetry": 0.92, "isotope": "55Mn", "quadrupole_coupling_size_MHz": 20.9, "highest_NQR_line_MHz": 5.6}, "Al": {"Vzz_1e21_V_per_m2": 0.77, "asymmetry": 0.03, "Vzz_axis": "along a", "isotope": "27Al", "quadrupole_coupling_size_MHz": 2.73, "highest_NQR_line_MHz": 0.818}}}, "ground_state": {"method": "r²SCAN", "program": "dft", "energy_above_hull_meV_per_atom": 75, "magnetic_order": "antiferromagnetic", "kind_of_order_is_decided_in_this_method": false}, "notes_on_the_results": {"notes": ["By Löwdin's projections, Al's p orbital along the axis of Vzz holds 0.87 electrons, and the two across it 1.00 each on average. These counts move charge from anions to cations, so they compare only between sites with like neighbours, and to about 0.03 electron. In our tests an imbalance of under 0.2 electron followed the gradient poorly.", "At Fe and Mn, a coarser mesh of k-points may change the gradient by up to a quarter, or by 0.04 × 10²¹ V/m² where it is small.", "The gradients are those of the magnetic state, whose order, uneven filling of the orbitals or slight distortion can give a site a gradient or an asymmetry that the structure's symmetry forbids. Where it makes a site's atoms differ, the largest is given. Vzz runs from −3.18 to +1.09 at Fe. An NQR line leaves out the hyperfine field of that order, which would split it.", "Where the asymmetry is near 1, Vzz's sign and axis say little.", "The remaining notes are on the crystal's structure and ground state.", "Another structure of this formula, one from the Materials Project in space group F-43m, lies 61 meV per atom below the crystal.", "The magnetic order is undecided, since the lowest states are too close to rank with confidence.", "Against the structure on which the magnetic orders were first compared, the lowest one's relaxation strains the crystal by up to 3.4%."]}, "run_times": {"this_property": ["r²SCAN single point with electric field gradients, 2 runs (8 atoms, spin-polarised): 46 s (1,848 k-points) and 82 s (3,780 k-points) on 16 vCPUs (Intel Xeon).", "r²SCAN single point (8 atoms, 2,160 k-points, spin-polarised): 71 s on 16 vCPUs (Intel Xeon).", "Together these used 53 vCPU-minutes."]}}